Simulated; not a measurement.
{"material": "HfMo₂ on AlGaSb₂(001)", "family": "metallic compounds on III–V and II–VI semiconductors", "design": {"semiconductor": "AlGaSb2", "face": "(001)", "contact": "HfMo2"}, "name": "HfMo₂ on AlGaSb₂(001)", "semiconductor": "AlGaSb2", "semiconductor_face": "(001)", "contact": "HfMo2", "contact_structure": "relaxed from COD 1522747", "contact_space_group": "Fd-3m", "spin": "none, so any magnetic order is left out", "terminating_element": null, "segregated_element": null, "method": "Periodic cells of alternating semiconductor and contact, each with two interfaces and its own orientation of the contact, which takes the strain. The learned potential PET-MAD chose each cell's endings and arrangement. Our DFT code then relaxed all but the semiconductor's middle in r²SCAN (PAW, 480 eV). A barrier joins r²SCAN's Fermi level to the bulk's HSE06 band edges through the electrostatic potential in that middle, with spin–orbit coupling in the valence edge. It and the interface energy are means of the cell's two interfaces. The interface energy is against the bulk semiconductor and the strained contact, whose strain energy is the learned potential's, at the chemical potentials given, which are in the middle of any range that is left free, and against the pure element for any added atoms. That with no reservoir has each cell at the potentials that favour it least, of those that the two crystals allow with the difference between the two mixed elements held as given. A relaxation has settled once its forces are under 0.12 eV/Å and the next step promises under 0.03 eV, or once they are under 0.35 eV/Å and two steps have gained under 0.03 eV.", "check_against_measurements": {"summary": "This method failed its comparison with measurements on such contacts. Against 47 published barriers of cleanly laid contacts on III–V crystals, nearly all pure metals and two on an antimony-covered face, it was 0.30 eV off (root mean square), and 0.19 eV too low on average. The difference between two contacts on one crystal was 0.22 eV off, which is worse than the 0.17 eV of predicting none, though the difference between two semiconductors under one metal did beat that. These compounds, the ordered alloys and interface energies are unchecked. So these values are this method's, and aren't known to be a real contact's.", "properties": {}}, "notes": ["every interface is clean and at 0 K; the search lets the outer 3 to 4 Å of each crystal mix, which for a reactive metal can take up most or all of the contact, as that may be only 11 Å thick", "the search is short and can miss the lowest arrangement, and the barriers have no image lowering or band bending", "the k-mesh is shifted to leave out the zone's centre, so states at a band's very edge aren't sampled; a negative barrier means that the Fermi level lies in the band, and its size is rough", "VASP supplied the band edges' small steps from the k-mesh to the true extrema, and the spin–orbit shift", "the two mixed elements' chemical potentials differ as the energies of formation of AlSb and GaSb do, or as nearly as the contact allows", "AlGaSb₂ is an ordered crystal, which stands for the alloy with equal parts", "a parent compound's calculated gap is 0.2 to 0.4 eV too narrow, so this crystal's is probably narrower than the real alloy's"], "caution": "Some of these results are doubtful; see the notes after them.", "electron_barrier_eV": 0.42, "hole_barrier_eV": 0.43, "hse06_band_gap_eV": 0.85, "interface_energy_J_per_m2": 0.78, "interface_energy_with_no_reservoir_J_per_m2": 0.94, "values_are": "means over the cells", "cells_without_a_result": 0, "barrier_standard_error_eV": 0.18, "barrier_standard_error_is": "from the difference between a cell's two interfaces", "chemical_potentials_against_the_elements_eV": {"Al": -0.3, "Ga": -0.23, "Sb": -0.23, "Hf": -0.25, "Mo": -0.13}, "cells": [{"contact_face": "(110)", "contact_strains_percent": [0.0, -5.7], "area_angstrom2": 114.0, "formula": "Al31Ga25Hf36Mo66Sb54", "electron_barrier_eV": 0.3, "hole_barrier_eV": 0.54, "interface_energy_J_per_m2": 0.79, "rough_electron_barriers_at_the_semiconductors_upper_and_lower_faces_from_the_field_in_its_middle_eV": [0.05, 0.56], "k_mesh": [4, 2, 1], "largest_force_eV_per_angstrom": 0.107, "relaxation_settled": true, "thickest_mixed_layer_angstrom": 0.0, "contact_atoms": 102, "contact_atoms_over_3.6_angstrom_from_the_semiconductors": 66, "structure_from_the_learned_potential": {"lattice_angstrom": [[8.716, 0.0, 0.0], [0.0, 13.075, 0.0], [2.095, -6.539, 42.584]], "species": ["Mo", "Mo", "Mo", "Mo", "Mo", "Hf", "Mo", "Hf", "Hf", "Hf", "Hf", "Hf", "Mo", "Mo", "Mo", "Mo", "Mo", "Mo", "Hf", "Hf", "Hf", "Hf", "Hf", "Hf", "Mo", "Mo", "Mo", "Mo", "Mo", "Mo", "Sb", "Sb", "Sb", "Sb", "Sb", "Sb", "Al", "Al", "Al", "Al", "Al", "Al", "Sb", "Sb", "Sb", "Sb", "Sb", "Sb", "Ga", "Ga", "Ga", "Ga", "Ga", "Ga", "Sb", "Sb", "Sb", "Sb", "Sb", "Sb", "Al", "Al", "Al", "Al", "Al", "Al", "Sb", "Sb", "Sb", "Sb", "Sb", "Sb", "Ga", "Ga", "Ga", "Ga", "Ga", "Ga", "Sb", "Sb", "Sb", "Sb", "Sb", "Sb", "Al", "Al", "Al", "Al", "Al", "Al", "Sb", "Sb", "Sb", "Sb", "Sb", "Sb", "Ga", "Ga", "Ga", "Ga", "Ga", "Ga", "Sb", "Sb", "Sb", "Sb", "Sb", "Sb", "Al", "Al", "Al", "Al", "Al", "Al", "Sb", "Sb", "Sb", "Sb", "Sb", "Sb", "Ga", "Ga", "Ga", "Ga", "Ga", "Ga", "Sb", "Sb", "Sb", "Sb", "Sb", "Sb", "Ga", "Al", "Al", "Al", "Al", "Al", "Al", "Al", "Mo", "Mo", "Mo", "Mo", "Mo", "Mo", "Hf", "Hf", "Hf", "Hf", "Hf", "Hf", "Mo", "Mo", "Mo", "Mo", "Mo", "Mo", "Hf", "Hf", "Hf", "Hf", "Mo", "Mo", "Mo", "Hf", "Hf", "Mo", "Mo", "Mo", "Mo", "Mo", "Mo", "Mo", "Mo", "Mo", "Mo", "Mo", "Mo", "Hf", "Hf", "Hf", "Hf", "Hf", "Hf", "Mo", "Mo", "Mo", "Mo", "Mo", "Mo", "Mo", "Mo", "Mo", "Mo", "Mo", "Mo", "Hf", "Hf", "Hf", "Hf", "Hf", "Hf", "Mo", "Mo", "Mo", "Mo", "Mo", "Mo", "Mo", "Mo", "Mo"], "cartesian_positions_angstrom": [[6.515, 4.367, -16.384], [7.975, 2.199, -16.376], [5.051, 6.532, -16.377], [2.152, 10.9, -16.379], [0.707, 0.016, -16.366], [5.04, 1.621, -16.383], [3.604, 8.716, -16.367], [7.988, 7.116, -16.38], [5.064, 11.454, -16.378], [7.963, 10.354, -16.371], [2.142, 5.984, -16.309], [2.168, 2.749, -16.31], [7.255, 0.018, -15.015], [5.774, 8.713, -15.014], [2.853, 13.053, -14.984], [1.453, 8.753, -14.977], [4.339, 4.372, -14.968], [8.691, 4.358, -14.965], [6.468, 2.658, -13.802], [6.56, 6.079, -13.798], [3.565, 7.056, -13.75], [0.742, 1.672, -13.741], [0.665, 11.442, -13.744], [3.639, 10.369, -13.746], [5.021, 13.062, -13.646], [8.004, 8.746, -13.619], [6.512, 10.898, -13.586], [0.706, 6.525, -13.586], [3.605, 2.206, -13.584], [2.157, 4.363, -13.274], [5.59, 8.555, -12.179], [7.411, 0.177, -12.178], [4.739, 4.479, -12.172], [8.292, 4.259, -12.17], [2.685, 13.049, -12.119], [1.633, 8.759, -12.115], [2.13, 5.985, -10.991], [2.212, 2.751, -10.987], [6.573, 10.874, -10.897], [6.527, 6.395, -10.741], [6.538, 2.348, -10.73], [2.2, 10.898, -10.58], [4.294, 2.222, -9.258], [0.054, 6.496, -9.256], [4.253, 6.496, -9.252], [0.1, 2.223, -9.252], [4.457, 10.899, -9.194], [8.662, 10.891, -9.186], [0.009, 0.042, -7.704], [8.719, 4.358, -7.677], [8.73, 8.67, -7.698], [4.344, 0.042, -7.704], [4.352, 4.356, -7.68], [4.347, 8.678, -7.707], [6.537, 13.075, -6.152], [6.537, 4.358, -6.152], [6.537, 8.716, -6.152], [2.179, 0.0, -6.152], [2.179, 4.358, -6.152], [2.179, 8.716, -6.152], [6.537, 10.896, -4.608], [6.537, 2.179, -4.608], [6.537, 6.537, -4.608], [2.179, 10.896, -4.608], [2.179, 2.179, -4.608], [2.179, 6.537, -4.608], [0.0, 10.896, -3.064], [8.716, 2.179, -3.064], [8.716, 6.537, -3.064], [4.358, 10.896, -3.064], [4.358, 2.179, -3.064], [4.358, 6.537, -3.064], [0.0, 0.0, -1.532], [8.716, 4.358, -1.532], [8.716, 8.716, -1.532], [4.358, 0.0, -1.532], [4.358, 4.358, -1.532], [4.358, 8.716, -1.532], [6.537, 13.075, 0.0], [6.537, 4.358, 0.0], [6.537, 8.716, 0.0], [2.179, 0.0, 0.0], [2.179, 4.358, 0.0], [2.179, 8.716, 0.0], [6.537, 10.896, 1.544], [6.537, 2.179, 1.544], [6.537, 6.537, 1.544], [2.179, 10.896, 1.544], [2.179, 2.179, 1.544], [2.179, 6.537, 1.544], [0.0, 10.896, 3.088], [8.716, 2.179, 3.088], [8.716, 6.537, 3.088], [4.358, 10.896, 3.088], [4.358, 2.179, 3.088], [4.358, 6.537, 3.088], [0.0, 0.0, 4.62], [8.716, 4.358, 4.62], [8.716, 8.716, 4.62], [4.358, 0.0, 4.62], [4.358, 4.358, 4.62], [4.358, 8.716, 4.62], [6.537, 13.075, 6.152], [6.537, 4.358, 6.152], [6.537, 8.716, 6.152], [2.179, 0.0, 6.152], [2.179, 4.358, 6.152], [2.179, 8.716, 6.152], [6.595, 10.893, 7.63], [6.594, 2.192, 7.713], [6.588, 6.535, 7.699], [2.204, 10.899, 7.617], [2.088, 2.183, 7.702], [2.103, 6.523, 7.703], [0.055, 10.867, 9.138], [4.392, 10.904, 9.161], [4.334, 2.267, 9.169], [4.343, 6.466, 9.181], [8.695, 6.431, 9.373], [-0.012, 2.224, 9.408], [4.402, 0.057, 10.571], [4.233, 8.685, 10.578], [8.718, 8.724, 10.697], [0.049, 12.985, 10.705], [4.308, 4.361, 10.836], [8.666, 4.337, 11.218], [2.419, 0.047, 12.351], [6.162, 8.674, 12.397], [2.346, 4.634, 12.7], [6.247, 4.133, 12.711], [2.675, 8.355, 12.772], [5.804, 0.435, 12.823], [8.444, 12.323, 13.04], [0.03, 9.445, 13.052], [3.246, 2.151, 13.898], [5.279, 6.586, 13.916], [2.307, 10.923, 13.959], [6.195, 10.888, 13.976], [8.161, 2.299, 13.972], [0.348, 6.463, 13.982], [2.834, 6.519, 15.018], [5.681, 2.234, 15.04], [4.254, 4.37, 15.148], [7.18, 0.06, 15.253], [8.618, 10.915, 15.259], [1.342, 8.683, 15.265], [4.249, 9.245, 15.328], [4.266, 12.566, 15.33], [1.305, 0.533, 15.341], [7.213, 8.216, 15.355], [1.356, 3.842, 15.395], [7.16, 4.904, 15.412], [3.52, 2.181, 16.539], [4.993, 6.557, 16.545], [2.105, 10.92, 16.609], [6.414, 10.896, 16.615], [7.87, 2.199, 16.618], [0.649, 6.538, 16.622], [2.826, 4.925, 17.959], [5.7, 0.572, 17.97], [2.813, 8.17, 17.972], [5.688, 3.813, 17.966], [4.256, 10.905, 17.984], [2.792, 0.022, 17.981], [5.716, 8.713, 17.987], [8.602, 12.534, 18.016], [8.629, 9.286, 18.02], [1.35, 2.192, 17.99], [7.161, 6.544, 17.998], [8.613, 4.367, 18.015], [7.886, 2.191, 19.367], [2.082, 10.912, 19.378], [4.991, 6.546, 19.344], [3.516, 2.19, 19.34], [6.427, 10.9, 19.379], [0.622, 6.544, 19.369], [4.252, 4.364, 20.71], [7.153, 0.006, 20.729], [1.354, 8.726, 20.73], [7.152, 4.909, 20.741], [1.347, 0.558, 20.746], [4.254, 9.273, 20.737], [1.356, 3.828, 20.739], [4.254, 12.541, 20.738], [7.162, 8.182, 20.75], [5.698, 2.184, 20.714], [8.614, 10.904, 20.744], [2.812, 6.548, 20.713], [3.524, 2.188, 22.095], [6.428, 10.9, 22.107], [0.621, 6.547, 22.098], [7.882, 2.184, 22.1], [2.075, 10.907, 22.109], [4.978, 6.544, 22.098], [8.609, 4.364, 23.47], [2.803, 0.009, 23.486], [5.7, 8.72, 23.485], [2.798, 4.917, 23.459], [5.698, 0.551, 23.471], [8.607, 9.272, 23.465], [5.705, 3.818, 23.461], [8.614, 12.54, 23.468], [2.806, 8.185, 23.472], [1.351, 2.19, 23.468], [4.254, 10.902, 23.494], [7.155, 6.54, 23.468], [7.877, 2.179, 24.824], [2.075, 10.905, 24.848], [4.966, 6.539, 24.831], [3.531, 2.191, 24.834], [6.426, 10.9, 24.848], [0.624, 6.551, 24.825]]}, "structure_relaxed_in_r2scan": {"lattice_angstrom": [[8.716, 0.0, 0.0], [0.0, 13.075, 0.0], [2.094, -6.528, 42.701]], "species": ["Mo", "Mo", "Mo", "Mo", "Mo", "Hf", "Mo", "Hf", "Hf", "Hf", "Hf", "Hf", "Mo", "Mo", "Mo", "Mo", "Mo", "Mo", "Hf", "Hf", "Hf", "Hf", "Hf", "Hf", "Mo", "Mo", "Mo", "Mo", "Mo", "Mo", "Sb", "Sb", "Sb", "Sb", "Sb", "Sb", "Al", "Al", "Al", "Al", "Al", "Al", "Sb", "Sb", "Sb", "Sb", "Sb", "Sb", "Ga", "Ga", "Ga", "Ga", "Ga", "Ga", "Sb", "Sb", "Sb", "Sb", "Sb", "Sb", "Al", "Al", "Al", "Al", "Al", "Al", "Sb", "Sb", "Sb", "Sb", "Sb", "Sb", "Ga", "Ga", "Ga", "Ga", "Ga", "Ga", "Sb", "Sb", "Sb", "Sb", "Sb", "Sb", "Al", "Al", "Al", "Al", "Al", "Al", "Sb", "Sb", "Sb", "Sb", "Sb", "Sb", "Ga", "Ga", "Ga", "Ga", "Ga", "Ga", "Sb", "Sb", "Sb", "Sb", "Sb", "Sb", "Al", "Al", "Al", "Al", "Al", "Al", "Sb", "Sb", "Sb", "Sb", "Sb", "Sb", "Ga", "Ga", "Ga", "Ga", "Ga", "Ga", "Sb", "Sb", "Sb", "Sb", "Sb", "Sb", "Ga", "Al", "Al", "Al", "Al", "Al", "Al", "Al", "Mo", "Mo", "Mo", "Mo", "Mo", "Mo", "Hf", "Hf", "Hf", "Hf", "Hf", "Hf", "Mo", "Mo", "Mo", "Mo", "Mo", "Mo", "Hf", "Hf", "Hf", "Hf", "Mo", "Mo", "Mo", "Hf", "Hf", "Mo", "Mo", "Mo", "Mo", "Mo", "Mo", "Mo", "Mo", "Mo", "Mo", "Mo", "Mo", "Hf", "Hf", "Hf", "Hf", "Hf", "Hf", "Mo", "Mo", "Mo", "Mo", "Mo", "Mo", "Mo", "Mo", "Mo", "Mo", "Mo", "Mo", "Hf", "Hf", "Hf", "Hf", "Hf", "Hf", "Mo", "Mo", "Mo", "Mo", "Mo", "Mo", "Mo", "Mo", "Mo"], "cartesian_positions_angstrom": [[6.511, 4.368, -16.42], [7.968, 2.211, -16.417], [5.057, 6.518, -16.416], [2.161, 10.898, -16.415], [0.705, 0.018, -16.417], [5.042, 1.606, -16.398], [3.614, 8.706, -16.41], [7.986, 7.123, -16.396], [5.063, 11.458, -16.407], [7.972, 10.352, -16.407], [2.14, 5.97, -16.358], [2.168, 2.747, -16.361], [7.257, 0.013, -15.048], [5.773, 8.718, -15.051], [2.874, 13.06, -15.009], [1.442, 8.738, -15.009], [4.314, 4.357, -14.986], [8.714, 4.366, -14.985], [6.456, 2.643, -13.833], [6.575, 6.085, -13.831], [3.535, 7.028, -13.772], [0.774, 1.684, -13.778], [0.666, 11.428, -13.784], [3.648, 10.381, -13.776], [5.025, 13.023, -13.658], [8.005, 8.779, -13.659], [6.515, 10.9, -13.576], [0.704, 6.536, -13.567], [3.61, 2.187, -13.568], [2.156, 4.36, -13.29], [5.537, 8.531, -12.211], [7.485, 0.192, -12.205], [4.76, 4.457, -12.181], [8.271, 4.269, -12.177], [2.7, 13.011, -12.119], [1.617, 8.786, -12.122], [2.127, 5.933, -11.014], [2.206, 2.788, -11.014], [6.554, 10.884, -10.924], [6.581, 6.398, -10.773], [6.482, 2.335, -10.764], [2.187, 10.891, -10.545], [4.27, 2.21, -9.242], [0.073, 6.511, -9.24], [4.287, 6.501, -9.278], [0.06, 2.217, -9.274], [4.46, 10.88, -9.182], [8.635, 10.91, -9.176], [0.005, 0.063, -7.694], [8.718, 4.352, -7.68], [8.729, 8.687, -7.689], [4.346, 0.029, -7.693], [4.356, 4.368, -7.681], [4.352, 8.655, -7.696], [6.537, 13.075, -6.152], [6.537, 4.358, -6.152], [6.537, 8.716, -6.152], [2.179, 0.0, -6.152], [2.179, 4.358, -6.152], [2.179, 8.716, -6.152], [6.537, 10.896, -4.608], [6.537, 2.179, -4.608], [6.537, 6.537, -4.608], [2.179, 10.896, -4.608], [2.179, 2.179, -4.608], [2.179, 6.537, -4.608], [0.0, 10.896, -3.064], [8.716, 2.179, -3.064], [8.716, 6.537, -3.064], [4.358, 10.896, -3.064], [4.358, 2.179, -3.064], [4.358, 6.537, -3.064], [0.0, 0.0, -1.532], [8.716, 4.358, -1.532], [8.716, 8.716, -1.532], [4.358, 0.0, -1.532], [4.358, 4.358, -1.532], [4.358, 8.716, -1.532], [6.537, 13.075, 0.0], [6.537, 4.358, 0.0], [6.537, 8.716, 0.0], [2.179, 0.0, 0.0], [2.179, 4.358, 0.0], [2.179, 8.716, 0.0], [6.537, 10.896, 1.544], [6.537, 2.179, 1.544], [6.537, 6.537, 1.544], [2.179, 10.896, 1.544], [2.179, 2.179, 1.544], [2.179, 6.537, 1.544], [0.0, 10.896, 3.088], [8.716, 2.179, 3.088], [8.716, 6.537, 3.088], [4.358, 10.896, 3.088], [4.358, 2.179, 3.088], [4.358, 6.537, 3.088], [0.0, 0.0, 4.62], [8.716, 4.358, 4.62], [8.716, 8.716, 4.62], [4.358, 0.0, 4.62], [4.358, 4.358, 4.62], [4.358, 8.716, 4.62], [6.537, 13.075, 6.152], [6.537, 4.358, 6.152], [6.537, 8.716, 6.152], [2.179, 0.0, 6.152], [2.179, 4.358, 6.152], [2.179, 8.716, 6.152], [6.562, 10.89, 7.645], [6.591, 2.185, 7.716], [6.562, 6.541, 7.699], [2.223, 10.903, 7.63], [2.126, 2.175, 7.707], [2.124, 6.529, 7.702], [0.048, 10.882, 9.103], [4.385, 10.902, 9.213], [4.352, 2.277, 9.191], [4.34, 6.449, 9.199], [8.694, 6.489, 9.32], [0.009, 2.184, 9.367], [4.419, 0.074, 10.598], [4.202, 8.659, 10.599], [8.793, 8.761, 10.689], [-0.012, 12.962, 10.731], [4.311, 4.36, 10.892], [8.671, 4.354, 11.065], [2.45, 0.044, 12.376], [6.104, 8.69, 12.451], [2.27, 4.576, 12.682], [6.345, 4.215, 12.682], [2.718, 8.284, 12.831], [5.781, 0.527, 12.866], [8.442, 12.297, 13.046], [-0.001, 9.43, 13.063], [3.183, 2.169, 13.888], [5.316, 6.576, 13.918], [2.299, 10.924, 13.972], [6.187, 10.897, 13.996], [8.197, 2.319, 14.01], [0.285, 6.439, 14.022], [2.839, 6.487, 15.008], [5.651, 2.275, 15.025], [4.244, 4.374, 15.13], [7.192, 0.08, 15.251], [8.611, 10.911, 15.246], [1.308, 8.671, 15.251], [4.239, 9.234, 15.342], [4.262, 12.586, 15.345], [1.314, 0.513, 15.367], [7.181, 8.237, 15.391], [1.352, 3.849, 15.446], [7.145, 4.899, 15.465], [3.531, 2.194, 16.542], [4.958, 6.555, 16.551], [2.091, 10.905, 16.621], [6.413, 10.929, 16.633], [7.855, 2.183, 16.626], [0.643, 6.56, 16.631], [2.814, 4.924, 17.978], [5.685, 0.588, 17.991], [2.812, 8.164, 17.989], [5.683, 3.821, 17.984], [4.249, 10.912, 18.011], [2.795, 0.028, 18.015], [5.703, 8.722, 18.019], [8.602, 12.532, 18.018], [8.616, 9.294, 18.021], [1.345, 2.189, 18.02], [7.153, 6.559, 18.031], [8.608, 4.372, 18.044], [7.873, 2.198, 19.4], [2.083, 10.91, 19.403], [4.977, 6.552, 19.383], [3.519, 2.195, 19.381], [6.418, 10.915, 19.405], [0.628, 6.55, 19.401], [4.25, 4.374, 20.764], [7.147, 0.016, 20.773], [1.352, 8.733, 20.773], [7.145, 4.92, 20.767], [1.339, 0.568, 20.773], [4.242, 9.284, 20.772], [1.356, 3.825, 20.766], [4.256, 12.54, 20.772], [7.162, 8.182, 20.774], [5.696, 2.197, 20.768], [8.609, 10.912, 20.784], [2.802, 6.551, 20.766], [3.527, 2.194, 22.151], [6.427, 10.908, 22.155], [0.621, 6.556, 22.152], [7.879, 2.19, 22.155], [2.071, 10.915, 22.156], [4.974, 6.553, 22.148], [8.609, 4.374, 23.522], [2.798, 0.014, 23.538], [5.701, 8.732, 23.536], [2.797, 4.931, 23.538], [5.692, 0.557, 23.544], [8.6, 9.279, 23.536], [5.707, 3.819, 23.535], [8.616, 12.543, 23.536], [2.806, 8.187, 23.547], [1.351, 2.198, 23.525], [4.249, 10.91, 23.546], [7.151, 6.549, 23.52], [7.888, 2.186, 24.899], [2.074, 10.91, 24.925], [4.974, 6.549, 24.903], [3.531, 2.197, 24.906], [6.423, 10.91, 24.924], [0.611, 6.563, 24.896]]}}, {"contact_face": "(111)", "contact_strains_percent": [-2.0, -5.7], "area_angstrom2": 114.0, "formula": "Al24Ga25Hf40Mo63Sb54", "electron_barrier_eV": 0.53, "hole_barrier_eV": 0.32, "interface_energy_J_per_m2": 0.76, "rough_electron_barriers_at_the_semiconductors_upper_and_lower_faces_from_the_field_in_its_middle_eV": [0.29, 0.77], "k_mesh": [4, 2, 1], "largest_force_eV_per_angstrom": 0.106, "relaxation_settled": true, "thickest_mixed_layer_angstrom": 0.3, "contact_atoms": 103, "contact_atoms_over_3.6_angstrom_from_the_semiconductors": 69, "structure_from_the_learned_potential": {"lattice_angstrom": [[-8.716, 0.0, 0.0], [-4.358, -13.075, 0.0], [1.238, 2.128, 41.713]], "species": ["Mo", "Mo", "Mo", "Mo", "Mo", "Mo", "Mo", "Mo", "Mo", "Mo", "Mo", "Mo", "Mo", "Mo", "Mo", "Hf", "Hf", "Hf", "Hf", "Hf", "Mo", "Mo", "Mo", "Mo", "Sb", "Hf", "Hf", "Hf", "Hf", "Hf", "Sb", "Al", "Al", "Sb", "Sb", "Sb", "Sb", "Al", "Al", "Al", "Al", "Sb", "Sb", "Sb", "Sb", "Sb", "Sb", "Ga", "Ga", "Ga", "Ga", "Ga", "Ga", "Sb", "Sb", "Sb", "Sb", "Sb", "Sb", "Al", "Al", "Al", "Al", "Al", "Al", "Sb", "Sb", "Sb", "Sb", "Sb", "Sb", "Ga", "Ga", "Ga", "Ga", "Ga", "Ga", "Sb", "Sb", "Sb", "Sb", "Sb", "Sb", "Al", "Al", "Al", "Al", "Al", "Al", "Sb", "Sb", "Sb", "Sb", "Sb", "Sb", "Ga", "Ga", "Ga", "Ga", "Ga", "Ga", "Sb", "Sb", "Sb", "Sb", "Sb", "Sb", "Al", "Al", "Al", "Al", "Al", "Al", "Sb", "Sb", "Sb", "Sb", "Sb", "Sb", "Ga", "Ga", "Ga", "Ga", "Ga", "Ga", "Ga", "Sb", "Sb", "Sb", "Sb", "Sb", "Hf", "Hf", "Hf", "Hf", "Hf", "Sb", "Mo", "Mo", "Mo", "Mo", "Hf", "Hf", "Hf", "Hf", "Hf", "Mo", "Mo", "Mo", "Mo", "Mo", "Mo", "Mo", "Mo", "Mo", "Mo", "Mo", "Mo", "Mo", "Mo", "Mo", "Hf", "Hf", "Hf", "Hf", "Hf", "Mo", "Mo", "Mo", "Mo", "Mo", "Hf", "Hf", "Hf", "Hf", "Hf", "Mo", "Mo", "Mo", "Mo", "Mo", "Mo", "Mo", "Mo", "Mo", "Mo", "Mo", "Mo", "Mo", "Mo", "Mo", "Hf", "Hf", "Hf", "Hf", "Hf", "Mo", "Mo", "Mo", "Mo", "Mo", "Hf", "Hf", "Hf", "Hf", "Hf"], "cartesian_positions_angstrom": [[-3.266, -3.052, -16.124], [-3.264, -5.662, -16.122], [-1.074, -1.735, -16.047], [-9.789, -6.976, -16.048], [-5.447, -4.355, -16.061], [-7.595, -3.037, -16.045], [-7.595, -5.676, -16.042], [-3.262, -8.266, -16.0], [-3.262, -0.445, -15.998], [-7.638, -10.909, -15.975], [-11.996, -10.876, -15.974], [-7.627, -0.424, -15.99], [-7.626, -8.286, -15.987], [-5.461, -9.574, -15.965], [-9.819, -12.209, -15.963], [-9.774, -4.354, -14.601], [-5.403, -1.735, -14.386], [-5.403, -6.972, -14.382], [-9.814, -9.591, -14.347], [-5.456, -12.188, -14.349], [-2.516, -1.869, -13.75], [-2.513, -6.842, -13.748], [-6.974, -9.692, -13.674], [-11.335, -12.093, -13.673], [-6.901, -4.351, -13.526], [-3.951, -4.353, -13.483], [-8.408, -1.757, -13.303], [-8.408, -6.947, -13.293], [-4.029, -9.541, -13.217], [-8.387, -12.243, -13.212], [-1.635, -4.371, -11.741], [-3.933, -6.674, -11.602], [-3.94, -2.025, -11.604], [-1.675, -0.389, -11.59], [-6.281, -8.093, -11.598], [-10.392, -8.322, -11.587], [-6.283, -0.614, -11.597], [-6.497, -10.809, -11.14], [-10.86, -10.973, -11.144], [-6.741, -3.026, -10.216], [-6.743, -5.687, -10.2], [-8.683, -10.898, -9.41], [-4.321, -10.898, -9.406], [-9.088, -2.231, -9.258], [-9.09, -6.489, -9.257], [-4.444, -2.228, -9.03], [-4.442, -6.489, -9.026], [-8.708, -8.709, -7.779], [-8.756, -4.358, -7.696], [-4.363, -8.811, -7.721], [-4.306, -4.357, -7.579], [-4.363, 0.092, -7.72], [0.009, -0.015, -7.779], [-10.896, -8.716, -6.152], [-2.179, -4.358, -6.152], [-6.537, -8.716, -6.152], [-6.537, -4.358, -6.152], [-6.537, 0.0, -6.152], [-2.179, 0.0, -6.152], [-10.896, -10.896, -4.608], [-2.179, -6.537, -4.608], [-6.537, -10.896, -4.608], [-6.537, -6.537, -4.608], [-6.537, -2.179, -4.608], [-2.179, -2.179, -4.608], [-8.716, -10.896, -3.064], [-8.716, -6.537, -3.064], [-4.358, -10.896, -3.064], [-4.358, -6.537, -3.064], [-4.358, -2.179, -3.064], [-8.716, -2.179, -3.064], [-8.716, -8.716, -1.532], [-8.716, -4.358, -1.532], [-4.358, -8.716, -1.532], [-4.358, -4.358, -1.532], [-4.358, 0.0, -1.532], [0.0, 0.0, -1.532], [-10.896, -8.716, 0.0], [-2.179, -4.358, 0.0], [-6.537, -8.716, 0.0], [-6.537, -4.358, 0.0], [-6.537, 0.0, 0.0], [-2.179, 0.0, 0.0], [-10.896, -10.896, 1.544], [-2.179, -6.537, 1.544], [-6.537, -10.896, 1.544], [-6.537, -6.537, 1.544], [-6.537, -2.179, 1.544], [-2.179, -2.179, 1.544], [-8.716, -10.896, 3.088], [-8.716, -6.537, 3.088], [-4.358, -10.896, 3.088], [-4.358, -6.537, 3.088], [-4.358, -2.179, 3.088], [-8.716, -2.179, 3.088], [-8.716, -8.716, 4.62], [-8.716, -4.358, 4.62], [-4.358, -8.716, 4.62], [-4.358, -4.358, 4.62], [-4.358, 0.0, 4.62], [0.0, 0.0, 4.62], [-10.896, -8.716, 6.152], [-2.179, -4.358, 6.152], [-6.537, -8.716, 6.152], [-6.537, -4.358, 6.152], [-6.537, 0.0, 6.152], [-2.179, 0.0, 6.152], [-10.896, -10.904, 7.689], [-2.181, -6.537, 7.716], [-6.565, -10.898, 7.697], [-6.547, -6.525, 7.703], [-6.466, -2.184, 7.625], [-2.2, -2.176, 7.684], [-8.647, -2.211, 9.065], [-4.38, -2.218, 9.256], [-4.369, -10.897, 9.231], [-8.711, -6.486, 9.278], [-8.74, -10.931, 9.278], [-4.379, -6.519, 9.279], [-0.003, -0.09, 10.625], [-8.743, -8.709, 10.754], [-8.907, -4.235, 10.743], [-4.383, -8.728, 10.775], [-4.404, -0.057, 10.833], [-4.332, -4.367, 10.868], [-2.23, -3.615, 12.065], [-2.121, -0.828, 12.17], [-6.643, -4.217, 12.323], [-10.937, -8.452, 12.339], [-6.58, -9.182, 12.34], [-6.681, -0.064, 12.406], [-4.24, -4.816, 13.963], [-8.46, -2.17, 13.978], [-8.491, -7.55, 13.99], [-8.51, -12.671, 13.998], [-4.15, -10.09, 14.036], [-9.934, -4.925, 14.24], [-5.694, -2.2, 14.246], [-5.636, -7.409, 14.346], [-9.966, -10.12, 14.365], [-5.545, -12.664, 14.411], [-2.758, -2.212, 14.984], [-2.768, -7.472, 15.106], [-7.081, -10.109, 15.13], [-7.066, -4.881, 15.158], [-11.436, -12.657, 15.215], [-4.894, -3.525, 16.649], [-9.27, -3.54, 16.661], [-4.89, -0.944, 16.662], [-7.065, -2.24, 16.662], [-9.259, -8.782, 16.683], [-2.726, -4.835, 16.666], [-7.07, -7.469, 16.676], [-4.906, -8.752, 16.697], [-0.543, -0.928, 16.691], [-7.063, -12.706, 16.684], [-11.422, -10.061, 16.708], [-4.893, -6.14, 16.711], [-9.271, -6.177, 16.722], [-9.241, -11.395, 16.734], [-4.897, -11.362, 16.751], [-7.079, -10.072, 18.422], [-2.72, -7.452, 18.409], [-7.087, -4.843, 18.395], [-2.717, -2.243, 18.361], [-11.426, -12.688, 18.424], [-8.531, -2.218, 18.94], [-8.526, -12.694, 18.957], [-4.176, -10.074, 18.973], [-8.532, -7.468, 18.963], [-4.188, -4.848, 18.961], [-5.637, -12.687, 19.52], [-9.991, -10.068, 19.536], [-5.638, -7.461, 19.529], [-10.0, -4.844, 19.49], [-5.627, -2.233, 19.502], [-7.807, -0.918, 21.186], [-7.823, -11.371, 21.211], [-3.465, -8.764, 21.214], [-7.827, -6.161, 21.186], [-3.462, -3.546, 21.171], [-7.814, -3.539, 21.167], [-3.46, -0.919, 21.174], [-12.178, -11.372, 21.201], [-7.823, -8.769, 21.223], [-3.465, -6.163, 21.206], [-1.272, -2.231, 21.148], [-9.993, -12.683, 21.199], [-5.644, -10.068, 21.216], [-10.003, -7.464, 21.208], [-5.644, -4.851, 21.204], [-5.646, -12.672, 22.853], [-10.007, -10.064, 22.902], [-5.649, -7.461, 22.9], [-10.004, -4.855, 22.846], [-5.632, -2.228, 22.868], [-7.11, -4.866, 23.417], [-2.731, -2.23, 23.368], [-11.468, -12.666, 23.421], [-7.107, -10.065, 23.474], [-2.749, -7.463, 23.47], [-8.534, -2.23, 23.932], [-8.57, -12.676, 23.995], [-4.206, -10.058, 24.024], [-8.565, -7.466, 24.024], [-4.212, -4.851, 23.995]]}, "structure_relaxed_in_r2scan": {"lattice_angstrom": [[-8.716, 0.0, 0.0], [-4.358, -13.075, 0.0], [1.221, 2.117, 41.823]], "species": ["Mo", "Mo", "Mo", "Mo", "Mo", "Mo", "Mo", "Mo", "Mo", "Mo", "Mo", "Mo", "Mo", "Mo", "Mo", "Hf", "Hf", "Hf", "Hf", "Hf", "Mo", "Mo", "Mo", "Mo", "Sb", "Hf", "Hf", "Hf", "Hf", "Hf", "Sb", "Al", "Al", "Sb", "Sb", "Sb", "Sb", "Al", "Al", "Al", "Al", "Sb", "Sb", "Sb", "Sb", "Sb", "Sb", "Ga", "Ga", "Ga", "Ga", "Ga", "Ga", "Sb", "Sb", "Sb", "Sb", "Sb", "Sb", "Al", "Al", "Al", "Al", "Al", "Al", "Sb", "Sb", "Sb", "Sb", "Sb", "Sb", "Ga", "Ga", "Ga", "Ga", "Ga", "Ga", "Sb", "Sb", "Sb", "Sb", "Sb", "Sb", "Al", "Al", "Al", "Al", "Al", "Al", "Sb", "Sb", "Sb", "Sb", "Sb", "Sb", "Ga", "Ga", "Ga", "Ga", "Ga", "Ga", "Sb", "Sb", "Sb", "Sb", "Sb", "Sb", "Al", "Al", "Al", "Al", "Al", "Al", "Sb", "Sb", "Sb", "Sb", "Sb", "Sb", "Ga", "Ga", "Ga", "Ga", "Ga", "Ga", "Ga", "Sb", "Sb", "Sb", "Sb", "Sb", "Hf", "Hf", "Hf", "Hf", "Hf", "Sb", "Mo", "Mo", "Mo", "Mo", "Hf", "Hf", "Hf", "Hf", "Hf", "Mo", "Mo", "Mo", "Mo", "Mo", "Mo", "Mo", "Mo", "Mo", "Mo", "Mo", "Mo", "Mo", "Mo", "Mo", "Hf", "Hf", "Hf", "Hf", "Hf", "Mo", "Mo", "Mo", "Mo", "Mo", "Hf", "Hf", "Hf", "Hf", "Hf", "Mo", "Mo", "Mo", "Mo", "Mo", "Mo", "Mo", "Mo", "Mo", "Mo", "Mo", "Mo", "Mo", "Mo", "Mo", "Hf", "Hf", "Hf", "Hf", "Hf", "Mo", "Mo", "Mo", "Mo", "Mo", "Hf", "Hf", "Hf", "Hf", "Hf"], "cartesian_positions_angstrom": [[-3.24, -3.036, -16.129], [-3.243, -5.673, -16.131], [-1.066, -1.72, -16.062], [-9.784, -6.988, -16.064], [-5.418, -4.358, -16.12], [-7.566, -3.022, -16.093], [-7.568, -5.692, -16.094], [-3.254, -8.275, -16.034], [-3.252, -0.431, -16.029], [-7.628, -10.908, -16.012], [-11.983, -10.877, -16.005], [-7.608, -0.405, -16.028], [-7.612, -8.304, -16.031], [-5.452, -9.572, -16.008], [-9.81, -12.211, -16.005], [-9.749, -4.356, -14.629], [-5.39, -1.715, -14.412], [-5.386, -7.0, -14.415], [-9.805, -9.604, -14.375], [-5.447, -12.186, -14.374], [-2.492, -1.886, -13.736], [-2.493, -6.825, -13.74], [-6.986, -9.719, -13.663], [-11.343, -12.061, -13.659], [-6.87, -4.354, -13.558], [-3.948, -4.356, -13.542], [-8.39, -1.756, -13.359], [-8.39, -6.953, -13.362], [-4.041, -9.542, -13.223], [-8.397, -12.24, -13.219], [-1.665, -4.357, -11.806], [-3.918, -6.673, -11.598], [-3.917, -2.039, -11.595], [-1.631, -0.396, -11.606], [-6.267, -8.079, -11.633], [-10.346, -8.316, -11.61], [-6.264, -0.628, -11.63], [-6.537, -10.837, -11.141], [-10.899, -10.946, -11.138], [-6.771, -3.014, -10.186], [-6.77, -5.702, -10.174], [-8.719, -10.909, -9.418], [-4.36, -10.882, -9.415], [-9.114, -2.219, -9.206], [-9.112, -6.499, -9.205], [-4.459, -2.224, -9.027], [-4.456, -6.491, -9.026], [-8.71, -8.721, -7.765], [-8.764, -4.357, -7.666], [-4.365, -8.816, -7.706], [-4.303, -4.358, -7.574], [-4.365, 0.101, -7.707], [0.007, 0.002, -7.765], [-10.896, -8.716, -6.152], [-2.179, -4.358, -6.152], [-6.537, -8.716, -6.152], [-6.537, -4.358, -6.152], [-6.537, 0.0, -6.152], [-2.179, 0.0, -6.152], [-10.896, -10.896, -4.608], [-2.179, -6.537, -4.608], [-6.537, -10.896, -4.608], [-6.537, -6.537, -4.608], [-6.537, -2.179, -4.608], [-2.179, -2.179, -4.608], [-8.716, -10.896, -3.064], [-8.716, -6.537, -3.064], [-4.358, -10.896, -3.064], [-4.358, -6.537, -3.064], [-4.358, -2.179, -3.064], [-8.716, -2.179, -3.064], [-8.716, -8.716, -1.532], [-8.716, -4.358, -1.532], [-4.358, -8.716, -1.532], [-4.358, -4.358, -1.532], [-4.358, 0.0, -1.532], [0.0, 0.0, -1.532], [-10.896, -8.716, 0.0], [-2.179, -4.358, 0.0], [-6.537, -8.716, 0.0], [-6.537, -4.358, 0.0], [-6.537, 0.0, 0.0], [-2.179, 0.0, 0.0], [-10.896, -10.896, 1.544], [-2.179, -6.537, 1.544], [-6.537, -10.896, 1.544], [-6.537, -6.537, 1.544], [-6.537, -2.179, 1.544], [-2.179, -2.179, 1.544], [-8.716, -10.896, 3.088], [-8.716, -6.537, 3.088], [-4.358, -10.896, 3.088], [-4.358, -6.537, 3.088], [-4.358, -2.179, 3.088], [-8.716, -2.179, 3.088], [-8.716, -8.716, 4.62], [-8.716, -4.358, 4.62], [-4.358, -8.716, 4.62], [-4.358, -4.358, 4.62], [-4.358, 0.0, 4.62], [0.0, 0.0, 4.62], [-10.896, -8.716, 6.152], [-2.179, -4.358, 6.152], [-6.537, -8.716, 6.152], [-6.537, -4.358, 6.152], [-6.537, 0.0, 6.152], [-2.179, 0.0, 6.152], [-10.899, -10.901, 7.692], [-2.188, -6.542, 7.728], [-6.584, -10.892, 7.701], [-6.55, -6.525, 7.712], [-6.457, -2.181, 7.629], [-2.217, -2.169, 7.691], [-8.65, -2.214, 9.052], [-4.387, -2.171, 9.286], [-4.382, -10.888, 9.218], [-8.716, -6.445, 9.287], [-8.755, -10.898, 9.286], [-4.386, -6.516, 9.293], [0.023, -0.081, 10.596], [-8.735, -8.667, 10.767], [-8.884, -4.198, 10.779], [-4.408, -8.733, 10.792], [-4.421, 0.002, 10.892], [-4.282, -4.348, 10.869], [-2.212, -3.568, 12.083], [-2.084, -0.855, 12.154], [-6.582, -4.13, 12.311], [-10.955, -8.415, 12.345], [-6.601, -9.271, 12.359], [-6.728, 0.107, 12.461], [-4.196, -4.823, 13.901], [-8.435, -2.172, 13.987], [-8.477, -7.58, 13.987], [-8.466, -12.69, 13.961], [-4.11, -10.105, 14.025], [-9.902, -4.951, 14.197], [-5.661, -2.175, 14.239], [-5.602, -7.403, 14.302], [-9.925, -10.204, 14.312], [-5.484, -12.632, 14.372], [-2.754, -2.219, 14.968], [-2.76, -7.496, 15.102], [-7.06, -10.106, 15.129], [-7.074, -4.899, 15.114], [-11.416, -12.675, 15.244], [-4.897, -3.54, 16.602], [-9.267, -3.555, 16.65], [-4.884, -0.938, 16.664], [-7.063, -2.246, 16.662], [-9.264, -8.794, 16.679], [-2.733, -4.848, 16.637], [-7.078, -7.494, 16.674], [-4.907, -8.768, 16.694], [-0.554, -0.938, 16.673], [-7.06, -12.706, 16.663], [-11.425, -10.07, 16.706], [-4.906, -6.164, 16.648], [-9.276, -6.19, 16.722], [-9.24, -11.386, 16.697], [-4.89, -11.385, 16.736], [-7.084, -10.082, 18.4], [-2.737, -7.468, 18.382], [-7.089, -4.863, 18.359], [-2.724, -2.247, 18.332], [-11.436, -12.699, 18.41], [-8.538, -2.239, 18.945], [-8.539, -12.699, 18.957], [-4.189, -10.088, 19.0], [-8.539, -7.466, 18.989], [-4.204, -4.855, 18.933], [-5.651, -12.705, 19.518], [-10.003, -10.072, 19.538], [-5.647, -7.469, 19.523], [-10.013, -4.85, 19.504], [-5.64, -2.246, 19.49], [-7.819, -0.927, 21.207], [-7.828, -11.39, 21.227], [-3.468, -8.767, 21.244], [-7.828, -6.164, 21.228], [-3.462, -3.544, 21.189], [-7.814, -3.547, 21.194], [-3.465, -0.934, 21.19], [-12.184, -11.382, 21.234], [-7.822, -8.771, 21.244], [-3.469, -6.154, 21.224], [-1.275, -2.235, 21.203], [-10.003, -12.692, 21.214], [-5.649, -10.081, 21.243], [-10.007, -7.466, 21.238], [-5.643, -4.86, 21.199], [-5.646, -12.686, 22.92], [-10.005, -10.077, 22.95], [-5.645, -7.467, 22.948], [-9.998, -4.86, 22.911], [-5.63, -2.236, 22.888], [-7.105, -4.87, 23.461], [-2.734, -2.236, 23.429], [-11.467, -12.676, 23.467], [-7.109, -10.064, 23.5], [-2.75, -7.474, 23.503], [-8.532, -2.234, 24.01], [-8.572, -12.679, 24.067], [-4.216, -10.065, 24.097], [-8.576, -7.476, 24.094], [-4.213, -4.864, 24.059]]}}], "notes_on_the_results": {"notes": ["in cell 2 the two interfaces together are rich in the semiconductor's anions, as the search could choose among a face's endings and add atoms; a real contact with fewer to draw on could have another barrier", "at electron barriers under 0.15 eV the Fermi level is inside r²SCAN's own conduction band, whose electrons may hold the barrier up", "the search could add or remove atoms at the chemical potentials given, as if from a reservoir, and the interface energy includes what that gained; had the two crystals been their only source, with pure elements left over or the alloy's proportions shifted, the same cells would give 0.94 J/m², or less if those elements reacted in turn", "along (001) this ordered alloy is a stack of pure planes, and the search tried only three of each face's four endings, so which parent compound's layer meets the contact, and a surplus of up to a plane, may come from that limit or from only a slight preference"]}, "run_times": ["structure search with the learned potential PET-MAD, 2 runs (206 to 212 atoms): 1,016 to 2,085 s each on 16 vCPUs (AMD EPYC).", "r²SCAN relaxation in our DFT code, 2 runs (206 to 212 atoms): 356 to 397 s each on 60 vCPUs (AMD EPYC, Intel Xeon).", "r²SCAN single point in our DFT code (212 atoms): 1,413 s on 60 vCPUs (Intel Xeon).", "r²SCAN single point in our DFT code (206 atoms): 291 s on 60 vCPUs (Intel Xeon)."]}